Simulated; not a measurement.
{"formula": "PdSe2", "space_group": "Pa-3", "property": "relaxed structure and ground state", "method": {"name": "PBEsol", "program": "dft", "in_general": "The crystal is relaxed with density functional theory in a plane-wave PAW code, using PBEsol, a GGA functional, with spin. DFT starts from a learned potential's guess (PET-MAD or PET-OMat) where that lies near the starting structure, and from the starting structure too where the guess goes far. A few collinear magnetic orders are tried wherever a moment survives, and the relaxation keeps the starting symmetry unless such an order lowers it. All this is at 0 K, for perfectly ordered crystals, without zero-point energy, spin–orbit coupling, a Hubbard U or long-range dispersion forces."}, "values": {"volume_Å3_per_atom": 19.4, "density_g_per_cm3": 7.54, "formation_energy_eV_per_atom": -0.301, "band_gap_eV": 0.0, "magnetic_order": "none"}, "structure": {"cell": {"a": 6.151}, "sites": [["Pd", "4a", 0, 0, 0], ["Se", "8c", 0.3851, 0.3851, 0.3851]], "relaxed_in": "PBEsol", "starting_structure": "a measured one from the Crystallography Open Database", "before_relaxation": {"space_group": "Pbca", "cell": {"a": 5.72, "b": 5.8, "c": 7.67}, "sites": [["Pd", "4a", 0, 0, 0], ["Se", "8c", 0.11, 0.12, 0.41]]}}, "measured": ["The calculation began from the structure of COD 1539273 (Naturwissenschaften 44, 229, 1957)."], "notes_on_the_results": {"notes": ["Relaxed PdSe₂: space group Pa-3, 12 atoms in the primitive cell, 19.40 Å³ per atom, 7.54 g/cm³", "The crystal began in space group Pbca with 12 atoms in the primitive cell, and ended within 0.03 Å of this higher symmetry.", "Neighbours: Pd has 6 Se at 2.57 Å [PdSe₆ octahedron, angles 86 to 94°]. Se has 1 Se at 2.45 Å and 3 Pd at 2.57 Å.", "The strongest bonds, judged by their lengths, began as layers and now form a three-dimensional network. A bond that joins them, Pd–Se, has shortened from 3.28 to 2.57 Å.", "DFT ends in this structure from a learned potential's guess, which lay near the starting structure.", "Formation energy: −0.301 eV per atom, from fcc Pd (space group Fm-3m) and trigonal Se (space group P3_121).", "Magnetism: no moments. No lower state came from starting with parallel or opposed spins.", "Band gap (PBEsol): none, so it is a metal. The density of states at the Fermi level, averaged over about 0.1 eV, is 0.57 per eV per atom."]}, "run_times": {"this_calculation": ["PBEsol single point, 8 runs: from 7 s (12 atoms, 128 k-points, light settings) to 2.2 min (24 atoms, 64 k-points, spin-polarised, light settings) on 4 vCPUs, summing to 6.3 min.", "PBEsol single point (24 atoms, 4×4×4 k-mesh, spin-polarised, light settings): 43 s on 16 vCPUs (Intel Xeon).", "PBEsol relaxation (12 atoms, 72 k-points, 20 steps): 2.1 min on 4 vCPUs (AMD EPYC).", "PBEsol relaxation, 2 runs (12 atoms): 21 s (200 k-points, 8 steps) and 25 s (360 k-points, 6 steps) on 16 vCPUs (AMD EPYC).", "PBEsol single point with band energies (12 atoms, 200 k-points, bands at 184 k-points): 13 s on 16 vCPUs (AMD EPYC).", "Together these used 61 vCPU-minutes."]}}